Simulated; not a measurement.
{"formula": "Ba2RhAuZn6", "space_group": "Fm-3m", "property": "orbital make-up of the electronic states", "method": {"name": "r²SCAN, with Löwdin's projections of the states", "program": "our DFT code", "known_error": "In our tests on 61 crystals, our DFT code and VASP agreed within 0.05 eV on a centre and 1 point on a share nine times in ten, but another choice of orbitals often changes a share by 10 to 60% of itself, and typically moves a centre by 0.1 eV, or by 0.3 for an early metal's d and 0.7 for a metal's p."}, "notes": ["Our DFT code projects the states on free atoms' orbitals, made orthogonal by Löwdin's method, and our own script averages over energy, so counts and shares are approximate.", "A shell's centre is the mean energy of the middle 80% of its filled states, over all its element's atoms, and its marks are the means around their 10% and 90% points. Its count includes its share of the bonds, so a formally empty shell has one too.", "In our tests against measurement (in arXiv:1505.05245 and arXiv:2007.11150), r²SCAN put the d states of Zn and Cd 1.6 to 3.2 eV too high.", "Energies are from the Fermi level, and states are counted down to −12 eV, or −17 for Ba 5p and Zn 3d. A shell may have gaps between its marks, so its centre is a mean and needn't be a level. Weight in a distant band can pull a mark far out, and the centre too.", "Densities of states are of both spins, and are converged to about 5%, except beside narrow peaks and in dips. Those at the Fermi level are averaged over about 0.1 eV, so beside a steep edge they take in its tail.", "The rest of the states lies in shells that aren't named, such as most elements' outer s, or in no orbital, as between the atoms. Most metals' empty p shells aren't projected on, so their neighbours' counts and shares take in part of that weight.", "The empty d shell of Ba is projected on for the shares, and not for the counts.", "The d shell of Ba is wide enough to take in part of the neighbours' states, so its weight at the Fermi level can be too high.", "These states are calculated without spin–orbit coupling, which would split Au 5d and Ba 5p."], "values": {"filled_shells": {"Ba 5p": {"electrons_per_atom": 6.0, "centre_eV": -14.43, "lower_mark_eV": -14.5, "upper_mark_eV": -14.4}, "Rh 4d": {"electrons_per_atom": 8.9, "centre_eV": -2.81, "lower_mark_eV": -4.7, "upper_mark_eV": -2.0}, "Au 5d": {"electrons_per_atom": 9.8, "centre_eV": -5.41, "lower_mark_eV": -7.4, "upper_mark_eV": -4.7}, "Zn 3d": {"electrons_per_atom": 10.0, "centre_eV": -7.42, "lower_mark_eV": -7.8, "upper_mark_eV": -7.1}}, "states_at_the_fermi_level_per_eV_per_atom": 0.4, "mean_states_per_eV_per_atom_in_ranges_from_the_fermi_level": {"−1.5 to 0 eV": 0.31, "−0.3 to 0 eV": 0.25, "0 to 0.3 eV": 0.65, "0 to 1.5 eV": 0.5}, "shares_at_the_fermi_level_percent": {"Ba 5d": 61, "Rh 4d": 9, "Au 5d": 1, "Zn 3d": 1, "the rest": 28}, "states_at_the_fermi_level_per_eV_per_atom_of_its_element": {"Ba 5d": 1.2, "Rh 4d": 0.38, "Au 5d": 0.05, "Zn 3d": 0.005}}, "structure": {"cell": {"a": 9.814}, "sites": [["Ba", "8c", 0.25, 0.25, 0.25], ["Rh", "4a", 0, 0, 0], ["Au", "4b", 0.5, 0.5, 0.5], ["Zn", "24e", 0.2446, 0, 0]], "relaxed_in": "r²SCAN", "starting_structure": "a calculated one from the Alexandria database"}, "ground_state": {"method": "r²SCAN", "program": "our DFT code", "energy_above_hull_meV_per_atom": 80, "magnetic_order": "none"}, "notes_on_the_results": {"notes": ["Within 1.5 eV of the Fermi level the density of states, per eV and atom and averaged over about 0.1 eV, is highest (0.77) at +0.25 eV. It stays above half of that from −0.03 to +0.58 eV. Within 1.5 eV of the Fermi level it is lowest (0.20) at +0.80 eV."]}, "run_times": {"this_property": ["Our DFT code, r²SCAN single point with density of states, 2 runs (10 atoms, 7×7×7 k-mesh, 12×12×12 k-mesh for the density of states): 21 to 23 s each on 16 vCPUs (Intel Xeon).", "Of these, the runs added for the analysis of the shells (methods run: r²SCAN) used 5.6 vCPU-minutes.", "Of these, the runs added for the analysis of the Fermi level (methods run: r²SCAN) used 6.1 vCPU-minutes.", "A calculation may also rest on runs that weren't added for it."]}}